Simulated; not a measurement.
{"formula": "Sc3NiAl3Ge2", "space_group": "P-62m", "property": "surface energy and work function", "of": {"face": "(0 0 0 1)", "terminations": ["Sc3Ni, with Al3Ge2 at 1.98 Å beneath it as cut", "Al3Ge2, with Sc3Ni at 1.98 Å beneath it as cut"]}, "method": {"name": "r²SCAN on a slab", "program": "dft", "known_error": "In our r²SCAN tests, work functions were 0.2 eV too low on average and up to 0.7 (37 faces of 16 crystals), and five elements' mean surface energies within 21% of measurement; compounds' are untested."}, "notes": ["The slab has no spin, so any moment that Ni would take up at the face is left out.", "The surface stress is rough: in our test on one face of a metal, it went from 0.8 to 1.9 N/m with the mesh and the thickness.", "The cut breaks 23.5 Sc–Al (3.06 to 3.12 Å), 15.7 Sc–Ge (2.83 Å) and 7.8 Ni–Al (2.51 Å) bonds per nm², for the two new faces together.", "The slab's two sides differ, so its energy and stress are their means, and any pair of numbers is in the order of the terminations.", "The slab is bare and stoichiometric. A learned potential (PET-OMat) chose its cut and starting positions, from which r²SCAN relaxed it, with its middle held. A reconstruction may have been missed, and no other thickness was tried."], "structure": {"cell": {"a": 6.646, "c": 3.962}, "sites": [["Sc", "3f", 0.4048, 0, 0], ["Ni", "1a", 0, 0, 0], ["Al", "3g", 0.7669, 0, 0.5], ["Ge", "2d", "1/3", "2/3", 0.5]], "relaxed_in": "r²SCAN", "starting_structure": "a calculated one from the Open Quantum Materials Database", "slab": {"atoms": 27, "thickness_A": 11.9, "surface_cell": {"a": 6.65, "b": 6.65, "gamma": 120.0}}}, "values": {"mean_surface_energy_J_per_m2": 1.93, "work_function_eV": [3.75, 4.87], "mean_tensile_surface_stress_averaged_over_directions_N_per_m": 2.1, "outer_atoms_move_out_from_slab_middle_A": [{"Sc": -0.03, "Ni": -0.18}, {"Al": -0.01, "Ge": 0.16}]}, "ground_state": {"method": "r²SCAN", "program": "dft", "energy_above_hull_meV_per_atom": 0, "magnetic_order": "none"}, "run_times": {"this_property": ["The learned potential PET-OMat, first guess at the structure, which DFT may not use (9 atoms): 7 s on 4 vCPUs (AMD EPYC).", "The learned potential PET-OMat, screening and relaxations of candidate slabs, 3 runs (at most 112 atoms): from 31 s (1 face) to 3.4 min (11 faces) on 16 vCPUs (AMD EPYC), summing to 5.1 min.", "r²SCAN relaxation in a fixed cell, 3 runs (cell with vacuum): from 22 s (27 atoms, 36 k-points, 4 steps) to 49 s (36 atoms, 40 k-points, 5 steps) on 16 vCPUs (AMD EPYC), summing to 1.8 min.", "r²SCAN single point, 3 runs (cell with vacuum): from 22 s (27 atoms, 81 k-points) to 36 s (36 atoms, 70 k-points) on 16 vCPUs (AMD EPYC), summing to 89 s.", "r²SCAN single point, 3 runs (9 atoms): from 25 s (1,377 k-points) to 1.8 min (1,400 k-points) on 4 vCPUs, summing to 3.6 min.", "Together these used 2.5 vCPU-hours.", "These runs were for 3 cuts of its faces together."]}}